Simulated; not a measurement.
{"property": "binding energies and charge levels of a defect pair", "host": "SiGe, ordered as zinc blende (the real alloy is random)", "formula": "SiGe", "space_group": "F-43m", "defect": "P on a site of Si next to a vacancy of Ge", "symbol": "P_Si–v_Ge", "method": "The defects' values and the gaps are calculated by DFT, and not measured. The main ones are the hybrid HSE06's, with r²SCAN's beside them where those were obtained. The program is the DFT code (and for some runs version 0.2.0), a plane-wave PAW code, at 420 eV, with one mean-value k-point in each supercell. In every functional the cell is held at r²SCAN's lattice, and the host's sites and the distances between them are r²SCAN's. At each charge r²SCAN relaxed many starts in the small cell (sites, bonds made or broken, spins and random moves), and the best of those in the main cell. HSE06 then relaxed the best few at the charges that might be stable, with further starts where a carrier might settle on one atom. In the main cell the lowest states' energies add r²SCAN's change from that k-point to a 2×2×2 mesh. Charged cells have Kumagai and Oba's correction (Phys. Rev. B 89, 195205), by our own code, with the static permittivity. Band edges are the perfect crystal's in the same functional, a hybrid's from a coarse mesh plus r²SCAN's change to a fine one, and they aren't shifted to the measured gap. As a check of the size, r²SCAN's lowest structures were relaxed again in the large cell. There is no spin–orbit coupling, dispersion term or vibrational energy. Each run's spin is collinear and fixed. Open shells with no net spin were tried only on dangling bonds in a covalent crystal, or where some moments had turned over by themselves. Holes on separate anions were mostly tried only with parallel spins, so their net spin is undecided.", "known_error": "Against 60 measured levels of pairs, most of them in Si and none a deep one in an oxide, this method's HSE06 missed by 0.09 eV on average and by at most 0.42, so close levels or spins may be in the wrong order, and 14 of the 60 came out metastable or at or beyond a band's edge. Against 18 measured binding energies HSE06 missed by 0.21 eV on average and by at most 0.74, nearly always binding too strongly. Other functionals' values weren't checked against measurements. Levels in wide-gap oxides and nitrides are probably less sure, since they move with the share of exact exchange. The large cell moved about 95% of r²SCAN's levels and bindings by 0.09 eV or less, though it tends to move a layered host's further. Searching 61 defects again, with three times the random moves, found a lower state in HSE06 for 5 of them, by 0.2 to 0.5 eV, and at 7 of 183 stable charges.", "definitions": "The two parts are nearest neighbours of their kinds of site, and an interstitial lies beside its partner or on an atom beside it. A binding energy is the separate parts' energy less the pair's, so it's positive where they attract. At a fixed charge the parts share it in the cheapest way that their counted states allow, which may leave a hole (h⁺) or an electron (e⁻) to the crystal. At a given Fermi level each has its own stable charge, and electrons come and go at that level. A neutral defect is the lowest of its neutral state and its charged ones with their carriers given to the crystal, at the band's edge or self-trapped. Each charge has the lowest sites, shape and spin that were found for it, so a level may join states on unlike sites. Levels are thermodynamic. Stable charges, structures and unlabelled values are HSE06's. A level at or just beyond an edge is of a localised state, and may lie inside the real gap, above all where HSE06's is too narrow. Another functional's values are for the same charges, from its own valence band, and may lie outside its own gap. They're left out where no such state was obtained in it, or its lowest isn't counted. A state isn't counted if a carrier has over 30% of its weight spread on the far half of the atoms, so shallow, hydrogen-like levels are missing, and such a donor or acceptor shows as charged across the gap. Nor is one in which the host breaks down at an extreme charge, by joining its anions with more holes than the parts bring or by further atoms leaving their sites, though most that have a milder charge's shape do count, as do most pairs with v_O at +2. Such states weren't searched in full. A state's energy is its cell's less the perfect cell's, with its electrons exchanged at the valence band's top and no reservoir for its atoms. Its nearest atoms are in Å from its middle. An atom's moment is the spin in its share of the cell, which can be a neighbour's dangling bond's. A small v is a vacancy.", "notes_with_values_in_HSE06_unless_they_name_another_method": ["Some of these results are doubtful; see the notes after them."], "band_gap_eV": {"HSE06": 1.1, "r2SCAN": 0.77}, "binding_energies": {"at_fixed_charge": [{"reaction": "P_Si(+1) + v_Ge(-1) → P_Si–v_Ge(0)", "binding_eV": {"HSE06": 1.15, "r2SCAN": 1.17, "r2SCAN_in_the_large_cell": 1.18}}, {"reaction": "P_Si(+1) + v_Ge(-2) → P_Si–v_Ge(-1)", "doubt": "Undecided, since in HSE06 it would move by -0.6 eV with the rearranged states that aren't counted.", "binding_eV": {"HSE06": 1.58, "r2SCAN": 1.55, "r2SCAN_in_the_large_cell": 1.56}}, {"reaction": "P_Si(+1) + v_Ge(-3) → P_Si–v_Ge(-2)", "doubt": "Undecided, since in HSE06 it would move by -0.5 eV with the rearranged states that aren't counted.", "binding_eV": {"HSE06": 1.59}}], "by_fermi_level_in_HSE06": [{"fermi_level": "the valence band's top", "reaction": "P_Si(+1) + v_Ge(0) + e⁻ → P_Si–v_Ge(0)", "binding_eV": {"HSE06": 0.63}}, {"fermi_level": "mid-gap", "reaction": "P_Si(+1) + v_Ge(-1) + e⁻ → P_Si–v_Ge(-1)", "doubt": "Undecided, since in HSE06 it would move by -0.3 eV with the rearranged states that aren't counted.", "binding_eV": {"HSE06": 1.32}}, {"fermi_level": "the conduction band's bottom", "reaction": "P_Si(+1) + v_Ge(-3) → P_Si–v_Ge(-2)", "doubt": "Undecided, since in HSE06 it would move by -0.5 eV with the rearranged states that aren't counted.", "binding_eV": {"HSE06": 1.59}}], "between_neutral_defects_in_HSE06": {"binding_eV": {"HSE06": 1.73}, "with_their_carriers_in_the_crystal": ["P_Si(+1)"]}}, "stable_charges_in_HSE06": [0, -1, -2], "charge_transition_levels": [{"transition": "(0/-1)", "above_valence_band_eV": {"HSE06": 0.38, "r2SCAN": 0.23, "r2SCAN_in_the_large_cell": 0.25}, "below_conduction_band_in_HSE06_eV": 0.71}, {"transition": "(-1/-2)", "above_valence_band_eV": {"HSE06": 1.02, "r2SCAN": 0.81, "r2SCAN_in_the_large_cell": 0.84}, "below_conduction_band_in_HSE06_eV": 0.07}], "levels_at_or_just_beyond_an_edge_in_HSE06": [{"transition": "(+1/0)", "above_valence_band_eV": {"HSE06": 0.0, "r2SCAN": -0.07, "r2SCAN_in_the_large_cell": 0.0}, "below_conduction_band_in_HSE06_eV": 1.1}], "parts_alone": {"P_Si": {"stable_charges_in_HSE06": [1], "charge_transition_levels": []}, "v_Ge": {"stable_charges_in_HSE06": [0, -1, -2, -3], "charge_transition_levels": [{"transition": "(0/-1)", "above_valence_band_eV": {"HSE06": 0.52, "r2SCAN": 0.34, "r2SCAN_in_the_large_cell": 0.33}, "below_conduction_band_in_HSE06_eV": 0.57}, {"transition": "(-1/-2)", "above_valence_band_eV": {"HSE06": 0.81, "r2SCAN": 0.61, "r2SCAN_in_the_large_cell": 0.63}, "below_conduction_band_in_HSE06_eV": 0.28}, {"transition": "(-2/-3)", "above_valence_band_eV": {"HSE06": 1.03}, "below_conduction_band_in_HSE06_eV": 0.06}], "levels_at_or_just_beyond_an_edge_in_HSE06": [{"transition": "(+1/0)", "above_valence_band_eV": {"HSE06": -0.07, "r2SCAN": -0.11, "r2SCAN_in_the_large_cell": -0.06}, "below_conduction_band_in_HSE06_eV": 1.17}]}}, "states": [{"method": "HSE06, with r²SCAN's change to the finer mesh in its energy", "charge": 1, "stable_for_fermi_levels_eV": null, "net_spin_μB": 0, "structure": "One P lies on a 4-fold site of Si, with 3 Ge at 2.37 to 2.38 Å. A 4-fold site of Ge is empty, 2.29 Å from the P.", "energy_eV": {"HSE06": 4179.263}, "of_which_Kumagai_Oba_correction_eV": 0.002}, {"method": "HSE06, with r²SCAN's change to the finer mesh in its energy", "charge": 0, "stable_for_fermi_levels_eV": [0.0, 0.38], "net_spin_μB": 1, "structure": "One P lies on a 4-fold site of Si, with 3 Ge at 2.37 to 2.38 Å. A 4-fold site of Ge is empty, 2.29 Å from the P. Its largest moments, in μB, are 0.50 on Si.", "energy_eV": {"HSE06": 4179.263}, "of_which_Kumagai_Oba_correction_eV": 0, "nearest_atoms": ["P -0.66 0.66 -0.66", "Si 2.02 -1.70 -0.32", "Si 2.03 0.32 1.69", "Si -0.67 -2.03 2.03", "Ge -2.11 2.09 0.56", "Ge -2.11 -0.56 -2.09", "Ge 0.58 2.10 -2.10"]}, {"method": "HSE06, with r²SCAN's change to the finer mesh in its energy", "charge": -1, "stable_for_fermi_levels_eV": [0.38, 1.02], "net_spin_μB": 0, "structure": "One P lies on a 4-fold site of Si, with 3 Ge at 2.37 Å. A 4-fold site of Ge is empty, 2.32 Å from the P.", "energy_eV": {"HSE06": 4179.647}, "of_which_Kumagai_Oba_correction_eV": 0.152, "nearest_atoms": ["P 0.68 -0.67 -0.67", "Si -0.06 1.62 1.64", "Si -1.77 2.07 -0.42", "Si -1.75 -0.41 2.10", "Ge 2.09 0.58 -2.11", "Ge 2.09 -2.10 0.59", "Ge -0.57 -2.09 -2.10"], "next_state_found": {"method": "HSE06, with r²SCAN's change to the finer mesh in its energy", "higher_by_eV": {"HSE06": 0.13}, "net_spin_μB": 0, "structure": "One P lies on a 4-fold site of Si, with 3 Ge at 2.37 Å. A 4-fold site of Ge is empty, 2.30 Å from the P."}}, {"method": "HSE06, with r²SCAN's change to the finer mesh in its energy", "charge": -2, "stable_for_fermi_levels_eV": [1.02, 1.1], "net_spin_μB": 1, "structure": "One P lies on a 4-fold site of Si, with 3 Ge at 2.37 to 2.38 Å. A 4-fold site of Ge is empty, 2.29 Å from the P. Its largest moments, in μB, are 0.16 on Si, 0.10 on Si and 0.10 on Si.", "energy_eV": {"HSE06": 4180.669}, "of_which_Kumagai_Oba_correction_eV": 0.463, "nearest_atoms": ["P 0.66 -0.66 -0.67", "Si -1.61 1.61 -0.03", "Si -2.01 -0.42 1.77", "Si 0.42 2.01 1.76", "Ge 2.10 0.59 -2.09", "Ge -0.59 -2.10 -2.09", "Ge 2.09 -2.09 0.57"], "next_state_found": {"method": "HSE06, with r²SCAN's change to the finer mesh in its energy", "higher_by_eV": {"HSE06": 0.03}, "net_spin_μB": 1, "structure": "One P lies on a 4-fold site of Si, with 3 Ge at 2.37 to 2.38 Å. A 4-fold site of Ge is empty, 2.27 Å from the P. Its largest moments, in μB, are 0.20 on Si and 0.20 on Si."}}, {"method": "HSE06, with r²SCAN's change to the finer mesh in its energy", "charge": -3, "stable_for_fermi_levels_eV": null, "net_spin_μB": 0, "structure": "One P lies on a 4-fold site of Si, with 3 Ge at 2.38 to 2.39 Å. A 4-fold site of Ge is empty, 2.24 Å from the P.", "energy_eV": {"HSE06": 4181.882}, "of_which_Kumagai_Oba_correction_eV": 0.945}], "search": {"charges_tried": [-5, -4, -3, -2, -1, 0, 1, 2, 3], "r2SCAN_relaxations_in_the_small_cell": 439, "r2SCAN_relaxations_in_the_main_cell": 91, "HSE06_relaxations": 19}, "host_crystal": {"lattice": "relaxed in r²SCAN", "primitive_cell_Å": ["2.7725 -2.7725 0.0000", "-2.7725 0.0000 -2.7724", "2.7725 2.7725 0.0000"], "atoms_Å": ["Ge 2.7725 2.7725 0.0000", "Si 1.3863 -1.3863 -1.3862"], "static_permittivity_in_r2SCAN_xx_yy_zz": [13.0, 13.0, 13.0], "supercells": {"small": {"atoms": 64, "nearest_image_Å": 11.1}, "main": {"atoms": 216, "nearest_image_Å": 16.6, "matrix": [[3, 6, 3], [3, 0, 3], [3, 0, -3]], "k_point": [0.23, -0.23, -0.25]}, "large": {"atoms": 512, "nearest_image_Å": 22.2}}}, "notes_on_the_results": {"notes_with_values_in_HSE06_unless_they_name_another_method": ["P_Si–v_Ge(+1) is metastable: in r²SCAN the same atoms are 0.84 eV lower as another defect, which isn't counted and wasn't itself searched. There: One P lies on a 4-fold site of Ge, with 3 Si at 2.30 Å. A 4-fold site of Si is empty, 2.37 Å from the P.", "P_Si–v_Ge(0) is metastable: in r²SCAN the same atoms are 0.80 eV lower as another defect, which isn't counted and wasn't itself searched. There: One P lies on a 4-fold site of Ge, with 3 Si at 2.30 to 2.31 Å. A 4-fold site of Si is empty, 2.37 Å from the P. Its largest moments, in μB, are 0.42 on Ge.", "P_Si–v_Ge(-1) is metastable: in r²SCAN the same atoms are 0.69 eV lower as another defect, which isn't counted and wasn't itself searched. There: One P lies on a 4-fold site of Ge, with 3 Si at 2.30 Å. A 4-fold site of Si is empty, 2.38 Å from the P.", "P_Si–v_Ge(-2) is metastable: in r²SCAN the same atoms are 0.92 eV lower as another defect, which isn't counted and wasn't itself searched. There: One P lies on a 4-fold site of Ge, with 3 Si at 2.30 Å. A 4-fold site of Si is empty, 2.37 Å from the P. Its largest moments, in μB, are 0.21 on Ge and 0.20 on Ge.", "P_Si(+1) is metastable: in r²SCAN the same atoms are 0.15 eV lower as another defect, which isn't counted and wasn't itself searched. There: One P lies on a 4-fold site of Ge, with 3 Si at 2.35 Å and 1 Ge at 2.43 Å. One Ge lies on a 4-fold site of Si, with 1 P at 2.43 Å and 3 Ge at 2.45 to 2.46 Å. Those two atoms are 2.43 Å apart.", "v_Ge(+1) is metastable: in r²SCAN the same atoms are 0.64 eV lower as another defect, which isn't counted and wasn't itself searched. There: One Si lies on a 4-fold site of Ge, with 3 Si at 2.35 Å. A 4-fold site of Si is empty, 2.45 Å from the Si. Its largest moments, in μB, are 0.56 on Si.", "v_Ge(0) is metastable: in r²SCAN the same atoms are 0.52 eV lower as another defect, which isn't counted and wasn't itself searched. There: One Si lies on a 4-fold site of Ge, with 3 Si at 2.36 to 2.41 Å. A 4-fold site of Si is empty, 2.23 Å from the Si.", "v_Ge(-1) is metastable: in r²SCAN the same atoms are 0.57 eV lower as another defect, which isn't counted and wasn't itself searched. There: One Si lies on a 4-fold site of Ge, with 3 Si at 2.35 to 2.37 Å. A 4-fold site of Si is empty, 2.33 Å from the Si. Its largest moments, in μB, are 0.43 on Si, 0.31 on Ge and -0.29 on Ge.", "v_Ge(-1) has another spin within 0.1 eV, so its spin is undecided.", "v_Ge(-2) is metastable: in r²SCAN the same atoms are 0.67 eV lower as another defect, which isn't counted and wasn't itself searched. There: One Si lies on a 4-fold site of Ge, with 3 Si at 2.36 Å. A 4-fold site of Si is empty, 2.29 Å from the Si. Its largest moments, in μB, are 0.44 on Si, 0.25 on Ge and 0.25 on Ge.", "v_Ge(-2) is metastable: in HSE06 the same atoms are 0.58 eV lower as another defect, which isn't counted and wasn't itself searched. There: One Si lies 0.77 Å from a 4-fold site of Ge, with 3 Si at 2.47 to 2.51 Å and 3 Ge at 2.91 to 3.02 Å. A 4-fold site of Si is empty, 1.63 Å from the Si.", "v_Ge(-3) is metastable: in r²SCAN the same atoms are 1.57 eV lower as another defect, which isn't counted and wasn't itself searched. There: One Si lies on a 4-fold site of Ge, with 3 Si at 2.36 to 2.37 Å. A 4-fold site of Si is empty, 2.21 Å from the Si. Its largest moments, in μB, are 0.39 on Si."]}, "run_times": ["search of many r²SCAN relaxations, four at a time, in the small cell, 15 runs (63 to 64 atoms): 130 to 1,894 s each on 16 vCPUs (AMD EPYC).", "r²SCAN relaxation, in the main cell, 93 runs: 5 to 17 s each on one H100.", "HSE06 band edges, in the primitive cell (2 atoms): 12 s on 32 vCPUs (AMD EPYC).", "r²SCAN band edges, in the primitive cell, 2 runs (2 atoms): 7 to 19 s each on 32 vCPUs (AMD EPYC).", "HSE06 relaxation, in the main cell, 20 runs: 10 to 50 s each on one H100.", "r²SCAN single point, in the main cell on 2×2×2 k-points, 24 runs: 7 to 13 s each on one H100.", "r²SCAN single point, in the main cell, 10 runs: 4 to 6 s each on one H100.", "r²SCAN relaxation, in the large cell, 6 runs: 13 to 36 s each on one H100."]}